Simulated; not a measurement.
{"formula": "SrUP2S8", "space_group": "P4_2/mbc", "property": "band gap", "method": {"name": "HSE06, without phonons or spin–orbit coupling", "program": "dft", "known_error": "We have no test on such magnets, and in our tests on four magnetic dioxides of actinides HSE06 missed the measured gap by 0.3 eV on average."}, "notes": ["Spin–orbit coupling, which is left out, splits a partly filled f shell, and may change this gap markedly.", "The remaining notes are on the crystal's structure and ground state.", "A partly filled 5f shell has several states in r²SCAN, and a calculation can end in one that is up to 0.1 eV per atom above the lowest, with another gap and another ranking of the magnetic orders.", "The ground state's moments on uranium are the spins alone, without the orbital moments that spin–orbit coupling brings. The real moments on uranium, and their order, may be quite different, or they may vanish.", "r²SCAN puts the filled 5f levels of uranium too high and the empty ones too low, so the real gap may be much wider than r²SCAN's.", "r²SCAN+rVV10 can choose the wrong magnetic order, or give one to a crystal that really has none."], "caution": "The crystal's structure or ground state is in some doubt; see the notes after the results.", "structure": {"cell": {"a": 11.01, "c": 9.586}, "sites": [["Sr", "4d", 0, 0.5, 0.25], ["U", "4b", 0, 0, 0.25], ["P", "8h", 0.0359, 0.2376, 0], ["S", "8h", 0.136, 0.0793, 0], ["S", "8h", 0.1369, 0.389, 0], ["S", "16i", 0.0707, 0.7684, 0.1754]], "relaxed_in": "r²SCAN+rVV10", "starting_structure": "a calculated one from the Materials Project"}, "values": {"band_gap_eV": 2.56, "gap_type": "direct", "valence_top_at": "X", "conduction_bottom_at": "X", "least_direct_gap_eV": 2.56, "band_gap_with_spin_orbit_eV": null}, "ground_state": {"method": "r²SCAN+rVV10", "program": "dft", "energy_above_hull_meV_per_atom": 0, "band_gap_eV": 0.81, "band_gap_with_spin_orbit_eV": 0.65, "magnetic_order": "ferromagnetic", "kind_of_order_is_decided_in_this_method": false}, "notes_on_the_results": {"notes": ["Both edges belong to the majority spin.", "HSE06 with spin–orbit coupling isn't set up here for magnets. The change that the coupling makes in r²SCAN+rVV10 would leave a gap of 2.39 eV, but what it does to this partly filled shell there needn't hold in HSE06.", "The remaining notes are on the crystal's structure and ground state.", "The magnetic order is undecided, since the lowest states are too close to rank with confidence.", "Relaxing the crystal in its magnetic order failed or led to another order, so its structure is not its own minimum.", "A distortion to a lower symmetry shifts atoms by up to 0.02 Å, which is averaged out in the structure that is given.", "The ground state's band edges weren't searched for again with spin–orbit coupling, so its gap with that may be too wide."]}, "run_times": {"this_property": ["HSE06 single point with band energies, 2 runs (48 atoms, 4 k-points, bands at 4 k-points, spin-polarised): 71 min to 2.2 h each on 32 vCPUs (AMD EPYC).", "PBEsol+U single point, 2 runs (48 atoms, 2 k-points, spin-polarised): 43 s to 2.7 min each on 4 vCPUs (AMD EPYC).", "PBEsol+U single point (48 atoms, 2 k-points, spin-polarised): 88 s on 16 vCPUs (AMD EPYC).", "PBEsol+U search for the lowest filling of the orbitals (48 atoms, 2 k-points, spin-polarised, light settings): 14 min on 4 vCPUs (AMD EPYC).", "Together these used 110 vCPU-hours."]}}